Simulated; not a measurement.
{"formula": "CsInGe", "space_group": "P4/nmm", "property": "Bader charges", "method": {"name": "r²SCAN, with Bader's analysis of the density", "program": "our DFT code", "known_error": "In our tests on over 100 crystals, our DFT code's and VASP's mean charges of an element differed by 0.01 e in the median, and by about 0.3 e at most, in perchlorates, where our DFT code's match a calculation with all the electrons."}, "notes": ["A Bader charge is not an oxidation state: in a salt it's usually smaller, and in an alloy it also counts how the atoms share the space.", "Our own script averages the atoms' charges, and gives any maximum of the density on a bond between two like atoms of a non-metal or metalloid to those atoms.", "Electrons between the atoms, as in an electride, count as an atom's unless the density has a maximum there."], "values": {"mean_charges_e": {"Cs": 0.66, "In": 0.24, "Ge": -0.9}, "mean_basin_volumes_Å3": {"Cs": 41.0, "In": 25.1, "Ge": 34.7}}, "structure": {"origin_choice": 2, "cell": {"a": 4.708, "c": 9.101}, "sites": [["Cs", "2c", 0.25, 0.25, 0.3465], ["In", "2a", 0.75, 0.25, 0], ["Ge", "2c", 0.25, 0.25, 0.8189]], "relaxed_in": "r²SCAN", "starting_structure": "a calculated one from the Alexandria database"}, "ground_state": {"method": "r²SCAN", "program": "our DFT code", "energy_above_hull_meV_per_atom": 37, "magnetic_order": "none"}, "run_times": {"this_property": ["Our DFT code, r²SCAN single point with Bader charges (6 atoms, 432 k-points): 16 s on 4 vCPUs (Intel Xeon)."]}}